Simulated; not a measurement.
{"step": "Si2H6* → 2 SiH3*", "covered_by": "F*, 8 in the cell, or 5.1 a nm²", "face": "PtSi(011)", "about": "Part of a network of reactions for the thermal atomic layer deposition of PtSi on itself. The slab was cut from the crystal at rev-vdW-DF2's lattice (a = 5.657, b = 3.626, c = 5.967 Å), and is 8.2 Å thick, with its lowest 50% of atoms held and Si outermost. In rev-vdW-DF2 it had the lowest surface energy of 37 endings of 9 low-index faces that aren't polar, each in its smallest cell, at chemical potentials midway between those of the film's equilibria with its two neighbouring solids. In rev-vdW-DF2's tests of this slab with Cl, CO and an adatom, a finer k-mesh than the energies' moved an energy of adsorption by up to 0.02 eV (1.4%), and more held layers by 0.11 eV (9.7%), where the percentages are of those energies' mean size.", "method": "Plane-wave PAW DFT in our DFT code. rev-vdW-DF2 made the structures and vibrations, from starts that learned potentials proposed, and r²SCAN+rVV10, optB88-vdW and RPBE are single points on those structures. optB88-vdW is close kin to rev-vdW-DF2, so their agreement shows little. RPBE has no dispersion, so it binds large fragments too weakly, to the slab and to each other. A star marks what is adsorbed. Energies are electronic, with no zero-point energy unless they say so. PET-MAD ran with D3 dispersion. The slab is Pt48Si48, with its lowest 48 atoms held, in a cell of 1.58 nm² by 25 Å, with a dipole correction. Its k-mesh is 2×2 shifted for structures and 2×2 shifted for energies, which are extrapolated from a Gaussian smearing of 0.2 eV. Each energy had a search for lower electronic states. rev-vdW-DF2's also tested for a magnet, and the other methods have spin only where it found one. In a bond or a structure the slab's atoms are marked (s) and the layer's (l), and z is from the slab's highest atom under the layer alone. Atoms count as bonded within 1.22 times the sum of their covalent radii plus 0.1 Å, and hollows of different stacking aren't told apart. Wavenumbers are with the slab held still, so by the reduced mass the stretch of a bond to one of its atoms is too low, by up to about half where that atom is much the lighter. The layer is held still too, so the stretch of a heavy atom's bond to one of its light atoms can be several times too low. The layer's copies are spectators, and whatever the equation names is added to them. Every structure has that same count, which stay whole on the slab but are arranged anew, and its energy is taken against the layer alone, as its own search arranged it, which needn't be the lowest way. What is added can squeeze the spectators into the rest of a small cell, which can cost more than on a wide face at this coverage. Only a metal atom that is added, bare or in a complex, may bond to spectators, and not if one of its ligands is their like. Any other bond to one counts as another species, and so as another step. Whether such a layer would form, or last at a process's temperature, isn't tested here. Each reactant and product is at its lowest found, in a cell of its own with the whole layer. But Si2H6* was sought by landing the free molecule, so a lower form may lie behind a barrier. A path may pass through such a form, and the values still count from the given one.", "the_layer_alone_in_rev-vdW-DF2": {"copies_by_their_bonds": {"F to 1 Si": 8}}, "search": "The learned potential PET-MAD began 36 scans and 80 guesses with the bonds half made, tried tops in 96 further arrangements of the spectators, and refined the lowest. DFT tried 1 of its lowest paths, and a lower one may exist. Moves between sites, of the spectators too, are taken to be faster than the step.", "known_errors": ["Against 15 barriers of small molecules on Ru, Rh, Ir and NiAl, derived from measurements (three are those of functionals that match molecular beams, one of them RPBE), the mean absolute error was 0.41 eV (46% of the mean size) in rev-vdW-DF2, 0.50 (55%) in r²SCAN+rVV10, 0.35 (39%) in optB88-vdW and 0.16 (18%) in RPBE. On average rev-vdW-DF2 put the 7 from the gas 0.56 eV (77%) too low, the 5 splittings on the surface 0.29 eV (31%) too low and the 3 recombinations 0.28 eV (22%) too high. In rev-vdW-DF2, 29 differences between them of over 0.2 eV (0.87 on average) were 58% off, and 86% had the right sign. So rev-vdW-DF2 missed our pass mark (0.2 eV and 25%, with differences under 50% off and 85% right in sign). RPBE met it. Trends between faces are barely tested. No measured case had a halogen, a precursor or a large ligand, or was on Mo or a silicide.", "That check is of clean faces. Among spectators only two values were checked, water's binding among O on Ru and CO's barrier to burning among O on Rh (with 0.44 of a layer, against the measured 0.5), and the mean absolute error was 0.18 eV (20% of the mean size) in rev-vdW-DF2, 0.33 (37%) in r²SCAN+rVV10, 0.18 (21%) in optB88-vdW and 0.27 (30%) in RPBE. These are too few for a pass.", "A lower arrangement may exist. A fragment that is no step's reactant has seldom had such a start.", "Of 161 random states and tops on covered faces, a search twice as long from another seed found one lower by over 0.1 eV for 29 (18%), by 1.12 eV at most, and only a higher one for 25. It found one for 1 of the 2 that had none.", "In 14 random cases with no spin in the narrower cells, VASP's r²SCAN+rVV10 gave the saddles' heights over their two ends within 0.008 eV of this program's on average (1.0% of their mean size), and 0.04 eV at worst."], "outcome": "On the lowest proposed path DFT couldn't converge this step's saddle, so the barrier is only an estimate, which may be too high or too low. The top is no stationary point: DFT relaxed it with its reacting coordinates held where PET-MAD's path was highest, and with springs on any other bond within the adsorbate that was about to part. Its distances from the slab were held too, as a first relaxation slid away from that point or was otherwise unsound. ", "top_above_the_reactants_eV": {"clean": {"rev-vdW-DF2": 0.55, "r²SCAN+rVV10": 0.48, "optB88-vdW": 0.64, "RPBE": 0.73}}, "top_above_the_free_molecule_eV": {"clean": {"rev-vdW-DF2": 0.2, "r²SCAN+rVV10": 0.11, "optB88-vdW": 0.2, "RPBE": 0.95}}, "top_above_the_products_eV": {"clean": {"rev-vdW-DF2": 2.11, "r²SCAN+rVV10": 2.33, "optB88-vdW": 2.14, "RPBE": 2.26}}, "reaction_energy_eV": {"covered": {"rev-vdW-DF2": -0.48, "r²SCAN+rVV10": -0.56, "optB88-vdW": -0.43, "RPBE": -0.11, "range": "0.45 eV, 114% of their mean size (0.13 eV without RPBE)", "signs": "agree"}, "clean": {"r²SCAN+rVV10": -1.85, "optB88-vdW": -1.5, "RPBE": -1.53}}, "in_rev-vdW-DF2": {"apart": {"Si2H6*": "no bond to the slab", "SiH3*": "Si to 1 Pt"}, "at_the_top": {"bonds_to_the_slab_Å": {"Si5–Pt(s)": [2.67], "H6–Pt(s)": [1.7]}, "own_bonds_Å": {"Si1–H2": 1.48, "Si1–H3": 1.5, "Si1–H4": 1.54, "Si5–H6": 1.71, "Si5–H7": 1.5, "Si5–H8": 1.48}, "bader_charge_e": 0.38, "bader_charges_e": {"Si1": 1.92, "H2": -0.6, "H3": -0.61, "H4": -0.56, "Si5": 1.75, "H6": -0.34, "H7": -0.59, "H8": -0.58}, "work_function_eV": {"the_layer_alone": 6.17, "with_it": 5.59}, "wavenumbers_cm-1": "108i 26 86 118 125 174 266 303 370 424 439 531 598 789 831 880 906 1023 1616 1783 2124 2127 2207 2274", "to_the_nearest_spectators_Å": ["H2–F(l) 2.10", "H4–F(l) 2.92", "Si1–F(l) 3.01"]}}, "notes": ["In RPBE the reactant lies above the free molecule at this structure, so barriers and rates from that state mean little there."], "doubts": ["Some of these results are doubtful; see the notes after them."], "notes_on_the_results": {"doubts": ["On PET-MAD 10 of 56 starts of Si2H6* broke up, so it may split where it reaches the slab, as most of those starts put it in a ready hole in the layer. Its state is only the lowest that stayed whole."]}, "run_times": ["a search for a fragment's layers with the learned potential PET-MAD (120 atoms): 4,439 s on 16 vCPUs (AMD EPYC).", "anneals by molecular dynamics, and relaxations with a learned potential, and not DFT (104 atoms): 102 s on one shared H100.", "relaxations with a learned potential, and not DFT (104 atoms): 1 s on one shared H100.", "rev-vdW-DF2 relaxation of a slab in our DFT code, 3 runs (104 atoms): 104 to 195 s each on 16 vCPUs (AMD EPYC, Intel Xeon).", "rev-vdW-DF2 single point on a slab in our DFT code, with a search for lower electronic states, 3 runs (104 to 112 atoms): 52 to 448 s each on 16 vCPUs (AMD EPYC, Intel Xeon).", "a search for a fragment's poses with the learned potential PET-MAD (104 atoms): 205 s on 16 vCPUs (AMD EPYC).", "a search for a step's saddles with the learned potential PET-MAD, 2 runs (104 to 112 atoms): 1,888 to 5,502 s each on 16 vCPUs (AMD EPYC, Intel Xeon).", "a search for a fragment's poses among spectators with the learned potential PET-MAD (112 atoms): 977 s on 16 vCPUs (Intel Xeon).", "rev-vdW-DF2 search for a saddle and its ends in our DFT code, with the learned potential PET-MAD choosing the steps, 2 runs (112 atoms): 7,403 to 8,047 s each on 16 vCPUs (Intel Xeon).", "r²SCAN+rVV10 single point on a slab in our DFT code, with a search for lower electronic states, 2 runs (104 to 112 atoms): 228 to 269 s each on 16 vCPUs (AMD EPYC, Intel Xeon).", "optB88-vdW single point on a slab in our DFT code, with a search for lower electronic states, 2 runs (104 to 112 atoms): 64 to 65 s each on 16 vCPUs (AMD EPYC, Intel Xeon).", "RPBE single point on a slab in our DFT code, with a search for lower electronic states, 2 runs (104 to 112 atoms): 36 to 53 s each on 16 vCPUs (AMD EPYC, Intel Xeon).", "rev-vdW-DF2 relaxation of a held top in our DFT code, with the learned potential PET-MAD choosing the steps (112 atoms): 128 s on 16 vCPUs (Intel Xeon).", "rev-vdW-DF2 force constants of an adsorbate by finite differences in our DFT code, 2 runs (112 atoms): 818 to 1,959 s each on 16 vCPUs (Intel Xeon)."]}